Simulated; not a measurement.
{"formula": "BaCaZr2O6", "space_group": "Imm2", "property": "effective masses", "method": {"name": "r²SCAN without spin–orbit coupling or phonons, as the bare bands' conductivity masses, averaged over each edge's carriers at 300 K", "program": "The DFT code and BoltzTraP2 26.3.1", "known_error": "In our tests against HSE06 with spin–orbit coupling, r²SCAN's mean masses were 8% off for the electrons of 12 semiconductors and 13% off for the holes of nine, which were mostly too light."}, "notes": ["A carrier's mass is the harmonic mean over directions.", "The distance to the next band is the least at one k-point, among the states within 0.1 eV of the edge.", "Coordinates of k are in the reciprocal axes of the conventional cell.", "The remaining notes are on the crystal's structure and ground state.", "The gap in r²SCAN is typically 20 to 30% too narrow, by our tests."], "caution": "The crystal's structure or ground state is in some doubt; see the notes after the results.", "structure": {"cell": {"a": 5.873, "b": 8.176, "c": 5.823}, "sites": [["Ba", "2a", 0, 0, 0], ["Ca", "2b", 0, 0.5, 0.0279], ["Zr", "4d", 0, 0.2506, 0.5037], ["O", "2a", 0, 0, 0.4438], ["O", "2b", 0, 0.5, 0.6095], ["O", "8e", 0.2332, 0.2955, 0.2328]], "relaxed_in": "r²SCAN", "starting_structure": "a calculated one from the Materials Project"}, "values": {"electron_mass_mₑ": 1.0, "electron_masses_by_direction_mₑ": {"along a": 0.73, "along c": 0.85, "along b": 2.2}, "electron_density_of_states_mass_mₑ": 1.3, "effective_density_of_conduction_states_at_300_K_per_cm3": 3.8e+19, "conduction_bottom_at": "Γ", "distance_to_the_next_conduction_band_eV": 0.0, "hole_mass_mₑ": 2.5, "hole_masses_by_direction_mₑ": {"along a": 2.0, "along c": 2.2, "along b": 4.3}, "hole_density_of_states_mass_mₑ": 4.7, "effective_density_of_valence_states_at_300_K_per_cm3": 2.6e+20, "valence_top_at": "zone-boundary point k = (0, 1, 0)", "distance_to_the_next_valence_band_eV": 0.08}, "ground_state": {"method": "r²SCAN", "program": "dft", "energy_above_hull_meV_per_atom": 44, "magnetic_order": "none"}, "notes_on_the_results": {"notes": ["The remaining notes are on the crystal's structure and ground state.", "Learned potentials relaxed some other structures of this formula and put them higher, and DFT didn't calculate them, so one may still be lower."]}, "run_times": {"this_property": ["r²SCAN single point with band energies, 2 runs (10 atoms, 4×4×4 k-mesh): 13 s (bands at 69 k-points) and 16 s (bands at 64 k-points) on 4 vCPUs (AMD EPYC).", "r²SCAN single point with band energies, 4 runs (10 atoms, 4×4×4 k-mesh): from 9 s (bands at 254 k-points) to 18 s (bands at 320 k-points) on 16 vCPUs (AMD EPYC), summing to 54 s.", "BoltzTraP2, band interpolation and Boltzmann transport (10 atoms, 8 bands, 640 irreducible k-points): 26 s on 4 vCPUs (AMD EPYC).", "Together these used 18 vCPU-minutes."]}}